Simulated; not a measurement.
{"material": "I4₁/amd YSi₂(001) on P4/nmm ZrSiS(001)", "family": "joints between two conductors", "design": {"substrate": "ZrSiS", "film": "YSi2", "fit": 1}, "method": "One abrupt interface between two stoichiometric slabs in vacuum, at 0 K, with the film strained to the substrate. Indices are on the axes of each space group's standard setting. Each crystal was relaxed beforehand in r²SCAN+rVV10 in VASP. The learned potential PET-MAD ranked its faces and endings, and with D3 chose the arrangement, and but for magnetic metals and some other magnets set the film's thinning and inner displacements and each slab's far face, which DFT holds as they are. r²SCAN+rVV10 in our DFT code (PAW, 480 eV, dipole correction) relaxed up to 6 Å on each side of the interface, and the same atoms of each slab alone, for up to three pairs of endings. The values are those of the pair with the highest work of separation less the cost of its two cuts, which is the potential's less what the bare slabs gain in DFT.", "check_against_measurements": {"summary": "The works were compared with published values for 30 pairs. The 6 pairs of solid elements, whose values rest on estimated surface energies, were 0.27 J/m² off (root mean square), but the 24 of a metal on a carbide, nitride or boride, mostly measured as liquid drops and then raised by 28% (the median by which the solid metals' calculated surface energies exceed their liquids' measured surface tensions), were 1.3 J/m² too high on average, and their differences hardly beat predicting none (1.15 against 1.26 J/m²). The work functions of 41 faces, nearly all of elements, were 0.31 eV off, and 0.11 eV too low on average. Works between other compounds, and the distance, are unchecked. About a fifth of the library was added after this comparison: most of its magnets, ordered alloys and semimetals, every crystal of over 24 atoms, and those with Pr, Nd or a noble gas.", "properties": {"work of separation": {"bar": "missed, with an error in a change of 1.18 J/m², against a bar of 0.45 and 1.44 for predicting no change", "least_change_taken_as_resolved": "1.45 J/m²"}, "contact potential": {"bar": "missed, with an error in a change of 0.41 eV, against a bar of 0.30 and 0.82 for predicting no change", "least_change_taken_as_resolved": "0.45 eV"}}}, "warnings": ["Nothing tests how far the two crystals would react in time, or whether this interface could be grown. Other faces, endings or oxygen contents can give very different values."], "caution": "Some of these results are doubtful; see the notes after them.", "substrate": {"formula": "ZrSiS", "space_group": "P4/nmm", "lattice_lengths_A": [3.544, 3.544, 8.116], "face": "(001)", "cells_in_the_ending": 1, "outer_planes_before_relaxing": "S, Zr at 0.9 Å", "on_the_relaxed_bare_face": "each element's outermost atom lies at a depth of 0.0 Å for S, 1.0 Å for Zr and 3.1 Å for Si", "bare_work_function_eV": 4.86}, "film": {"formula": "YSi2", "space_group": "I4_1/amd", "lattice_lengths_A": [3.953, 3.953, 14.593], "face": "(001)", "cells_in_the_ending": 1, "outer_planes_before_relaxing": "Si, Y at 1.2 Å, Si at 2.4 Å", "on_the_relaxed_bare_face": "each element's outermost atom lies at a depth of 0.0 Å for Si and 1.1 Å for Y", "note": "The lattice lengths are the unstrained crystal's, and the bare levels the strained film's.", "bare_work_function_eV": 4.46}, "fit": "4 cells of YSi₂(001) on 5 of ZrSiS(001), with [100] along [120], in 62.8 Å² and 108 atoms; the film is strained by +0.2% and +0.2% in the plane and −0.2% along its normal", "values": {"work_of_separation_J_per_m2": 0.47, "shortest_distance_across_A": 2.63, "contact_potential_eV": -0.4}, "standard_errors": {}, "definitions": {"work_of_separation_J_per_m2": "The energy to part the interface into two relaxed slabs, with the film still strained.", "shortest_distance_across_A": "The shortest distance between an atom of the substrate and one of the film.", "contact_potential_eV": "The film's work function less the substrate's, on the bare faces that join."}, "search": ["the learned potential PET-MAD, with D3's dispersion, relaxed 32 placings, and has a work of separation of 0.51 J/m² for this one", "ZrSiS ends, before relaxing and in one cell of its face, in S, Zr at 0.9 Å", "YSi₂ ends, before relaxing and in one cell of its face, in Si, Y at 1.2 Å, Si at 2.4 Å"], "other_endings": [], "bonding": "shortest distance across 2.63 Å (Si–S, the film's atom first); contacts within 1.17 times their covalent radii and 0.7 Å of both atoms' shortest: Y–S 3.2 per nm² at 2.81 Å", "structure": {"cell_A": [[3.544, 7.088, 0.0], [-7.088, 3.544, 0.0], [0.0, 0.0, 43.2]], "symbols": "S Zr Si Si Zr S S Zr Si Si Zr S S Zr Si Si Zr S S Zr Si Si Zr S S Zr Si Si Zr S S Zr Si Si Zr S S Zr Si Si Zr S S Zr Si Si Zr S S Zr Si Si Zr S S Zr Si Si Zr S Si Y Si Si Y Si Si Y Si Si Y Si Si Y Si Si Y Si Si Y Si Si Y Si Si Y Si Si Y Si Si Y Si Si Y Si Si Y Si Si Y Si Si Y Si Si Y Si", "substrate_atoms": 60, "positions_from_the_learned_potential_A": [[-1.77, 3.55, 6.77], [-3.54, 5.32, 7.73], [-3.55, 3.54, 9.89], [-1.77, 5.32, 9.89], [-1.77, 3.54, 12.05], [-3.54, 5.32, 12.93], [-1.77, 3.54, 14.92], [-3.54, 5.32, 15.8], [-3.55, 3.54, 17.96], [-1.78, 5.32, 17.96], [-1.77, 3.56, 20.09], [-3.62, 5.3, 21.14], [-1.77, 7.09, 6.77], [-3.54, 8.86, 7.73], [-3.55, 7.09, 9.89], [-1.77, 8.86, 9.89], [-1.77, 7.09, 12.05], [-3.54, 8.86, 12.93], [-1.77, 7.09, 14.92], [-3.54, 8.86, 15.8], [-3.54, 7.09, 17.98], [-1.77, 8.85, 17.97], [-1.77, 7.08, 20.13], [-3.46, 8.87, 21.13], [-5.31, 3.55, 6.77], [0.0, 1.77, 7.73], [3.54, 7.09, 9.89], [-5.32, 5.32, 9.89], [-5.32, 3.54, 12.05], [0.0, 1.77, 12.93], [-5.32, 3.54, 14.92], [0.0, 1.77, 15.8], [-3.54, 10.63, 17.96], [-5.32, 5.32, 17.97], [-5.31, 3.54, 20.11], [-0.04, 1.77, 21.01], [1.77, 3.55, 6.77], [0.0, 5.32, 7.73], [-0.0, 3.54, 9.89], [1.77, 5.32, 9.89], [-5.32, 7.09, 12.05], [0.0, 5.32, 12.93], [-5.32, 7.09, 14.92], [0.0, 5.32, 15.8], [0.0, 3.55, 17.96], [1.78, 5.31, 17.97], [1.77, 3.55, 20.13], [-0.0, 5.31, 21.05], [1.77, 7.09, 6.77], [-3.54, 1.77, 7.73], [-0.0, 7.09, 9.89], [-1.77, 1.77, 9.89], [1.77, 7.09, 12.05], [-3.54, 1.77, 12.93], [1.77, 7.09, 14.92], [-3.54, 1.77, 15.8], [-0.0, 7.09, 17.96], [-1.77, 1.77, 17.96], [1.77, 7.07, 20.09], [-3.5, 1.77, 21.02], [-1.75, 1.77, 36.43], [-2.63, 4.44, 35.34], [-1.75, 1.78, 34.14], [-0.85, 3.55, 32.9], [-3.51, 2.67, 31.71], [-0.85, 3.55, 30.59], [-2.63, 4.43, 29.35], [-1.74, 1.78, 28.21], [-2.71, 4.47, 27.02], [-3.66, 2.74, 25.74], [-0.9, 3.55, 24.78], [1.61, 4.45, 23.52], [0.03, 5.32, 36.43], [-0.86, 7.98, 35.34], [0.02, 5.32, 34.14], [0.92, 7.09, 32.9], [-1.74, 6.21, 31.71], [0.92, 7.1, 30.59], [-0.86, 7.98, 29.35], [0.03, 5.32, 28.2], [-0.9, 8.03, 27.04], [-1.92, 6.34, 25.78], [0.96, 7.08, 24.78], [-0.13, 1.03, 23.39], [-5.29, 3.55, 36.43], [0.91, 2.66, 35.34], [-5.29, 3.55, 34.14], [-4.4, 5.32, 32.9], [0.03, 0.89, 31.71], [-4.4, 5.33, 30.59], [0.92, 2.66, 29.35], [-5.29, 3.55, 28.27], [0.96, 2.61, 27.04], [0.18, 0.81, 25.73], [-4.34, 5.25, 23.97], [-1.55, 6.18, 23.51], [-3.52, 7.09, 36.43], [2.69, 6.21, 35.34], [-3.52, 7.1, 34.14], [-2.62, 8.87, 32.9], [1.8, 4.44, 31.71], [-2.63, 8.87, 30.59], [2.69, 6.21, 29.35], [-3.52, 7.09, 28.27], [2.77, 6.17, 27.02], [1.98, 4.32, 25.78], [-2.7, 8.92, 23.94], [-3.36, 2.52, 23.41]], "relaxed_positions_A": [[-1.77, 3.55, 6.77], [-3.54, 5.32, 7.73], [-3.55, 3.54, 9.89], [-1.77, 5.32, 9.89], [-1.77, 3.54, 12.05], [-3.54, 5.32, 12.93], [-1.77, 3.54, 14.92], [-3.54, 5.32, 15.8], [-3.55, 3.55, 17.98], [-1.78, 5.32, 17.98], [-1.77, 3.55, 20.11], [-3.61, 5.3, 21.15], [-1.77, 7.09, 6.77], [-3.54, 8.86, 7.73], [-3.55, 7.09, 9.89], [-1.77, 8.86, 9.89], [-1.77, 7.09, 12.05], [-3.54, 8.86, 12.93], [-1.77, 7.09, 14.92], [-3.54, 8.86, 15.8], [-3.54, 7.09, 17.99], [-1.77, 8.85, 17.98], [-1.76, 7.08, 20.14], [-3.48, 8.88, 21.15], [-5.31, 3.55, 6.77], [0.0, 1.77, 7.73], [3.54, 7.09, 9.89], [-5.32, 5.32, 9.89], [-5.32, 3.54, 12.05], [0.0, 1.77, 12.93], [-5.32, 3.54, 14.92], [0.0, 1.77, 15.8], [-3.54, 10.63, 17.98], [-5.32, 5.32, 17.98], [-5.32, 3.54, 20.11], [-0.03, 1.79, 21.08], [1.77, 3.55, 6.77], [0.0, 5.32, 7.73], [-0.0, 3.54, 9.89], [1.77, 5.32, 9.89], [-5.32, 7.09, 12.05], [0.0, 5.32, 12.93], [-5.32, 7.09, 14.92], [0.0, 5.32, 15.8], [-0.0, 3.54, 17.98], [1.78, 5.31, 17.98], [1.76, 3.55, 20.14], [0.0, 5.32, 21.08], [1.77, 7.09, 6.77], [-3.54, 1.77, 7.73], [-0.0, 7.09, 9.89], [-1.77, 1.77, 9.89], [1.77, 7.09, 12.05], [-3.54, 1.77, 12.93], [1.77, 7.09, 14.92], [-3.54, 1.77, 15.8], [0.0, 7.09, 17.98], [-1.77, 1.77, 17.98], [1.77, 7.08, 20.11], [-3.52, 1.76, 21.08], [-1.74, 1.77, 36.64], [-2.63, 4.43, 35.55], [-1.75, 1.78, 34.36], [-0.85, 3.55, 33.11], [-3.51, 2.67, 31.92], [-0.85, 3.55, 30.81], [-2.63, 4.43, 29.56], [-1.74, 1.78, 28.45], [-2.7, 4.48, 27.23], [-3.74, 2.8, 25.9], [-0.88, 3.55, 24.97], [1.58, 4.48, 23.7], [0.03, 5.32, 36.64], [-0.86, 7.98, 35.55], [0.03, 5.32, 34.36], [0.92, 7.09, 33.11], [-1.74, 6.21, 31.92], [0.92, 7.1, 30.81], [-0.85, 7.98, 29.56], [0.03, 5.32, 28.44], [-0.9, 8.04, 27.24], [-1.98, 6.36, 25.93], [0.95, 7.09, 24.97], [-0.13, 1.02, 23.59], [-5.29, 3.54, 36.64], [0.92, 2.66, 35.55], [-5.29, 3.55, 34.36], [-4.39, 5.32, 33.11], [0.03, 0.89, 31.92], [-4.4, 5.32, 30.81], [0.92, 2.66, 29.56], [-5.28, 3.55, 28.51], [0.97, 2.59, 27.24], [0.26, 0.75, 25.89], [-4.32, 5.29, 23.87], [-1.52, 6.16, 23.69], [-3.52, 7.09, 36.64], [2.69, 6.21, 35.55], [-3.52, 7.1, 34.36], [-2.62, 8.86, 33.11], [1.8, 4.44, 31.92], [-2.62, 8.87, 30.81], [2.69, 6.2, 29.56], [-3.51, 7.09, 28.49], [2.77, 6.16, 27.23], [2.04, 4.28, 25.93], [-2.71, 8.89, 23.85], [-3.35, 2.53, 23.61]], "largest_force_eV_per_A": 0.031}, "notes_on_the_results": {"warnings": ["ZrSiS has few states at its Fermi level, which its faces, strain or doping can therefore move, and it's calculated without spin–orbit coupling."]}, "run_times": ["structure search with the learned potential PET-MAD and D3 (108 atoms): 123 s on 16 vCPUs (AMD EPYC).", "r²SCAN+rVV10 relaxation of a slab in our DFT code, 3 runs (48 to 108 atoms): 24 to 159 s each on 16 vCPUs (AMD EPYC, Intel Xeon).", "r²SCAN+rVV10 single point of a slab in our DFT code (108 atoms): 227 s on 60 vCPUs (Intel Xeon).", "r²SCAN+rVV10 single point of a slab in our DFT code, 2 runs (48 to 60 atoms): 119 to 167 s each on 16 vCPUs (AMD EPYC, Intel Xeon)."]}